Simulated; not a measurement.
{"formula": "SrPt2SnSb", "space_group": "P2_1/m", "property": "Bader charges", "method": {"name": "r²SCAN, with Bader's analysis of the density", "program": "our DFT code", "known_error": "In our tests on over 100 crystals, our DFT code's and VASP's mean charges of an element differed by 0.01 e in the median, and by about 0.3 e at most, in perchlorates, where our DFT code's match a calculation with all the electrons."}, "notes": ["Sites are numbered by element in the order of the structure's list, and are given only where an element's atoms differ by 0.05 e or more.", "A Bader charge is not an oxidation state: in a salt it's usually smaller, and in an alloy it also counts how the atoms share the space.", "Our own script averages the atoms' charges, and gives any maximum of the density on a bond between two like atoms of a non-metal or metalloid to those atoms.", "Electrons between the atoms, as in an electride, count as an atom's unless the density has a maximum there.", "The values leave out spin–orbit coupling."], "values": {"mean_charges_e": {"Sr": 1.45, "Pt": -1.15, "Sn": 0.52, "Sb": 0.35}, "charges_of_unlike_sites_e": {"Pt1": -1.4, "Pt2": -0.9}, "mean_basin_volumes_Å3": {"Sr": 19.0, "Pt": 26.1, "Sn": 21.4, "Sb": 23.0}}, "structure": {"cell": {"a": 4.688, "b": 4.62, "c": 10.682, "beta": 91.97}, "sites": [["Sr", "2e", 0.2404, 0.25, 0.2436], ["Pt", "2e", 0.2621, 0.25, 0.6283], ["Pt", "2e", 0.8062, 0.25, 0.0027], ["Sn", "2e", 0.7525, 0.25, 0.5011], ["Sb", "2e", 0.2916, 0.25, 0.8765]], "relaxed_in": "r²SCAN", "starting_structure": "a calculated one from the Open Quantum Materials Database"}, "ground_state": {"method": "r²SCAN", "program": "our DFT code", "energy_above_hull_meV_per_atom": 16, "magnetic_order": "none"}, "run_times": {"this_property": ["Our DFT code, r²SCAN single point with Bader charges (10 atoms, 384 k-points): 20 s on 16 vCPUs (AMD EPYC)."]}}